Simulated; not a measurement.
{"series": "Core levels after adsorption of CFx on hydroxylated monoclinic HfO₂(-111), with 2.3 terminal OH and 2.3 bridging OH per nm²", "what_changes": "the number of F", "about": "These values are gathered from the members' own records, and the series may have further members that aren't given here. A pair of members is compared in the methods that have both. The methods disagree on it if two put it in opposite orders, each by more than any stated margin, and it's otherwise too close to tell if one is within that margin. Signs are counted likewise. A percentage is null where the mean size is within the margin. Agreement between methods doesn't show that they're right.", "quantities": [{"quantity": "F 1s binding energy from the clean face's vacuum level, in eV", "methods_and_checks": ["Plane-wave PAW DFT in VASP 6.6.1, as the difference of total energies with and without a core hole, corrected on a surface for the hole's periodic images. Each functional takes the same structure, which r²SCAN+rVV10 in our DFT code relaxed, mostly from a learned potential's proposal. Each element's binding energies are tied to one measured line, so the functionals' agreement on their size shows little, and it's their changes between members that test them. The runs have a frozen core, and on our test molecules r²SCAN's 2p shifts of Al, Si, P and S were on average 6 to 7% larger than all-electron PySCF's, by up to 0.6 eV, and some metals' were off by as large a share or more. A small shift whose initial- and final-state parts nearly cancel can be off by a larger one. A member with unlike atoms of an element gives the sort that its note names. Unless the quantity names an element, that atom can be of another element from one member to the next, as the one that binds comes first. Outside metals each face has its own zero, its vacuum level, so a change of binding energy between faces includes that of their potentials, and spectra wouldn't show it as it stands. Members can differ in their site and coverage, and their own records have the known errors."], "members": [{"member": "CF2", "note": "1s of F in CF2, bonded to C, and to Hf of the surface; its sort is unchecked against measurements", "r²SCAN": 690.9, "HSE06": 690.86, "PBEsol": 690.93}, {"member": "CF4", "note": "1s of F in CF4, bonded to C, and to Hf of the surface; its sort is unchecked against measurements", "r²SCAN": 694.43, "HSE06": 694.45, "PBEsol": 694.26}], "agreement": {"margin": 0.1, "all methods": {"on_each_member's_sign": {"agree": 2, "disagree": 0}, "on_each_pair's_order": {"agree": 1, "disagree": 0}}, "HSE06 against r²SCAN": {"on_each_member's_sign": {"agree": 2, "disagree": 0}, "on_each_pair's_order": {"agree": 1, "disagree": 0}, "mean_difference": -0.01, "mean_absolute_difference_as_percent_of_the_mean_size": 0.0, "mean_absolute_difference_in_changes_between_members_as_percent_of_their_mean_size": 1.7}, "PBEsol against r²SCAN": {"on_each_member's_sign": {"agree": 2, "disagree": 0}, "on_each_pair's_order": {"agree": 1, "disagree": 0}, "mean_difference": -0.07, "mean_absolute_difference_as_percent_of_the_mean_size": 0.0, "mean_absolute_difference_in_changes_between_members_as_percent_of_their_mean_size": 5.7}}}, {"quantity": "shift of the named atom's line from the free molecule's, in eV", "methods_and_checks": ["Plane-wave PAW DFT in VASP 6.6.1, as the difference of total energies with and without a core hole, corrected on a surface for the hole's periodic images. Each functional takes the same structure, which r²SCAN+rVV10 in our DFT code relaxed, mostly from a learned potential's proposal. Each element's binding energies are tied to one measured line, so the functionals' agreement on their size shows little, and it's their changes between members that test them. The runs have a frozen core, and on our test molecules r²SCAN's 2p shifts of Al, Si, P and S were on average 6 to 7% larger than all-electron PySCF's, by up to 0.6 eV, and some metals' were off by as large a share or more. A small shift whose initial- and final-state parts nearly cancel can be off by a larger one. A member with unlike atoms of an element gives the sort that its note names. Unless the quantity names an element, that atom can be of another element from one member to the next, as the one that binds comes first. Outside metals each face has its own zero, its vacuum level, so a change of binding energy between faces includes that of their potentials, and spectra wouldn't show it as it stands. Members can differ in their site and coverage, and their own records have the known errors."], "members": [{"member": "CF2", "note": "1s of F in CF2, bonded to C, and to Hf of the surface; counted from free CF2's F bonded to C; its sort is unchecked against measurements", "r²SCAN": -4.59, "HSE06": -4.6, "PBEsol": -4.6}, {"member": "CF4", "note": "1s of F in CF4, bonded to C, and to Hf of the surface; counted from free CF4's F bonded to C; its sort is unchecked against measurements", "r²SCAN": -0.96, "HSE06": -0.97, "PBEsol": -1.07}], "agreement": {"margin": 0.1, "all methods": {"on_each_member's_sign": {"agree": 2, "disagree": 0}, "on_each_pair's_order": {"agree": 1, "disagree": 0}}, "HSE06 against r²SCAN": {"on_each_member's_sign": {"agree": 2, "disagree": 0}, "on_each_pair's_order": {"agree": 1, "disagree": 0}, "mean_difference": -0.01, "mean_absolute_difference_as_percent_of_the_mean_size": 0.4, "mean_absolute_difference_in_changes_between_members_as_percent_of_their_mean_size": 0.0}, "PBEsol against r²SCAN": {"on_each_member's_sign": {"agree": 2, "disagree": 0}, "on_each_pair's_order": {"agree": 1, "disagree": 0}, "mean_difference": -0.06, "mean_absolute_difference_as_percent_of_the_mean_size": 2.2, "mean_absolute_difference_in_changes_between_members_as_percent_of_their_mean_size": 2.8}}}, {"quantity": "C 1s binding energy from the clean face's vacuum level, in eV", "methods_and_checks": ["Plane-wave PAW DFT in VASP 6.6.1, as the difference of total energies with and without a core hole, corrected on a surface for the hole's periodic images. Each functional takes the same structure, which r²SCAN+rVV10 in our DFT code relaxed, mostly from a learned potential's proposal. Each element's binding energies are tied to one measured line, so the functionals' agreement on their size shows little, and it's their changes between members that test them. The runs have a frozen core, and on our test molecules r²SCAN's 2p shifts of Al, Si, P and S were on average 6 to 7% larger than all-electron PySCF's, by up to 0.6 eV, and some metals' were off by as large a share or more. A small shift whose initial- and final-state parts nearly cancel can be off by a larger one. A member with unlike atoms of an element gives the sort that its note names. Unless the quantity names an element, that atom can be of another element from one member to the next, as the one that binds comes first. Outside metals each face has its own zero, its vacuum level, so a change of binding energy between faces includes that of their potentials, and spectra wouldn't show it as it stands. Members can differ in their site and coverage, and their own records have the known errors."], "members": [{"member": "CF2", "note": "1s of C in CF2, bonded to 2 F, and to O and Hf of the surface; its sort is unchecked against measurements", "r²SCAN": 293.76, "HSE06": 293.98, "PBEsol": 293.74}, {"member": "CF4", "note": "1s of C in CF4, bonded to 4 F; its own record has a doubt; its sort is unchecked against measurements. Its energy was slow to settle, probably as electrons drifted into a level that the hole pulls down, so every functional's value may include some or all of that transfer.", "HSE06": 301.26, "PBEsol": 300.54}]}, {"quantity": "shift from the substrate's own line, of a surface atom that the species has changed, in eV", "methods_and_checks": ["Plane-wave PAW DFT in VASP 6.6.1, as the difference of total energies with and without a core hole, corrected on a surface for the hole's periodic images. Each functional takes the same structure, which r²SCAN+rVV10 in our DFT code relaxed, mostly from a learned potential's proposal. Each element's binding energies are tied to one measured line, so the functionals' agreement on their size shows little, and it's their changes between members that test them. The runs have a frozen core, and on our test molecules r²SCAN's 2p shifts of Al, Si, P and S were on average 6 to 7% larger than all-electron PySCF's, by up to 0.6 eV, and some metals' were off by as large a share or more. A small shift whose initial- and final-state parts nearly cancel can be off by a larger one. A member with unlike atoms of an element gives the sort that its note names. Unless the quantity names an element, that atom can be of another element from one member to the next, as the one that binds comes first. Outside metals each face has its own zero, its vacuum level, so a change of binding energy between faces includes that of their potentials, and spectra wouldn't show it as it stands. Members can differ in their site and coverage, and their own records have the known errors."], "members": [{"member": "CF2", "note": "4f7/2 of surface Hf bonded to 5 O, and to C of the species; its sort is unchecked against measurements", "r²SCAN": -0.05, "HSE06": -0.04, "PBEsol": -0.04}, {"member": "CF4", "note": "4f7/2 of surface Hf bonded to 6 O, and to F of the species; its sort is unchecked against measurements", "r²SCAN": 0.21, "HSE06": 0.24, "PBEsol": 0.22}], "agreement": {"margin": 0.1, "all methods": {"on_each_member's_sign": {"agree": 1, "disagree": 0, "too_close_to_tell": 1}, "on_each_pair's_order": {"agree": 1, "disagree": 0}}, "HSE06 against r²SCAN": {"on_each_member's_sign": {"agree": 1, "disagree": 0, "too_close_to_tell": 1}, "on_each_pair's_order": {"agree": 1, "disagree": 0}, "mean_difference": 0.02, "mean_absolute_difference_as_percent_of_the_mean_size": 15.4, "mean_absolute_difference_in_changes_between_members_as_percent_of_their_mean_size": 7.7}, "PBEsol against r²SCAN": {"on_each_member's_sign": {"agree": 1, "disagree": 0, "too_close_to_tell": 1}, "on_each_pair's_order": {"agree": 1, "disagree": 0}, "mean_difference": 0.01, "mean_absolute_difference_as_percent_of_the_mean_size": 7.7, "mean_absolute_difference_in_changes_between_members_as_percent_of_their_mean_size": 0.0}}}]}